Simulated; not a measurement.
{"series": "Ions by the loss of NMe2 from Sn(NMe2)3X, in the gas", "what_changes": "the ligand X", "about": "These values are gathered from the members' own records, and the series may have further members that aren't given here. A pair of members is compared in the methods that have both. The methods disagree on it if two put it in opposite orders, each by more than any stated margin, and it's otherwise too close to tell if one is within that margin. Signs are counted likewise. A percentage is null where the mean size is within the margin. Agreement between methods doesn't show that they're right.", "quantities": [{"quantity": "the threshold at 0 K of dissociative attachment, with the electron on what is lost, in eV", "methods_and_checks": ["A threshold is the least energy that an electron has to bring for the parts at rest, with no barrier or resonance calculated, and a negative one means that the step gives out energy. Single points in PySCF, in a triple-zeta basis with diffuse functions (quadruple zeta for CCSD(T)), on ωB97X-D3(BJ) structures, with a shared spin–orbit shift and, unless the value is vertical, zero-point energy. A member may never have been made. Each ion has the lowest form that any start reached. Other isomers weren't searched for, and may lie lower. Thresholds of attachment aren't checked against measurements."], "members": [{"member": "e⁻ + SnMe(NMe2)3 → SnMe(NMe2)2 + NMe2⁻ (X = Me)", "ωB97M-V": 2.08, "PBE0-D3(BJ)": 1.94, "r²SCAN-D4": 1.69, "B2GP-PLYP-D3(BJ)": 2.08}, {"member": "e⁻ + Sn(iPr)(NMe2)3 → Sn(iPr)(NMe2)2 + NMe2⁻ (X = iPr, isopropyl)", "ωB97M-V": 2.06, "PBE0-D3(BJ)": 1.92, "r²SCAN-D4": 1.66, "B2GP-PLYP-D3(BJ)": 2.07}, {"member": "e⁻ + Sn(tBu)(NMe2)3 → Sn(tBu)(NMe2)2 + NMe2⁻ (X = tBu, tert-butyl)", "ωB97M-V": 2.02, "PBE0-D3(BJ)": 1.89, "r²SCAN-D4": 1.62, "B2GP-PLYP-D3(BJ)": 2.03}, {"member": "e⁻ + Sn(NMe2)4 → Sn(NMe2)3 + NMe2⁻ (X = NMe2, dimethylamido)", "ωB97M-V": 1.96, "PBE0-D3(BJ)": 1.77, "r²SCAN-D4": 1.47, "B2GP-PLYP-D3(BJ)": 1.93}], "agreement": {"margin": 0.05, "all methods": {"on_each_member's_sign": {"agree": 4, "disagree": 0}, "on_each_pair's_order": {"agree": 3, "disagree": 0, "too_close_to_tell": 3}}, "PBE0-D3(BJ) against ωB97M-V": {"on_each_member's_sign": {"agree": 4, "disagree": 0}, "on_each_pair's_order": {"agree": 3, "disagree": 0, "too_close_to_tell": 3}, "mean_difference": -0.15, "mean_absolute_difference_as_percent_of_the_mean_size": 7.4, "mean_absolute_difference_in_changes_between_members_as_percent_of_their_mean_size": 45.0}, "r²SCAN-D4 against ωB97M-V": {"on_each_member's_sign": {"agree": 4, "disagree": 0}, "on_each_pair's_order": {"agree": 4, "disagree": 0, "too_close_to_tell": 2}, "mean_difference": -0.42, "mean_absolute_difference_as_percent_of_the_mean_size": 20.7, "mean_absolute_difference_in_changes_between_members_as_percent_of_their_mean_size": 75.0}, "B2GP-PLYP-D3(BJ) against ωB97M-V": {"on_each_member's_sign": {"agree": 4, "disagree": 0}, "on_each_pair's_order": {"agree": 3, "disagree": 0, "too_close_to_tell": 3}, "mean_difference": -0.0025, "mean_absolute_difference_as_percent_of_the_mean_size": 0.6, "mean_absolute_difference_in_changes_between_members_as_percent_of_their_mean_size": 32.5}}}, {"quantity": "the threshold at 0 K of dissociative ionisation, in eV", "methods_and_checks": ["A threshold is the least energy that an electron has to bring for the parts at rest, with no barrier or resonance calculated, and a negative one means that the step gives out energy. Single points in PySCF, in a triple-zeta basis with diffuse functions (quadruple zeta for CCSD(T)), on ωB97X-D3(BJ) structures, with a shared spin–orbit shift and, unless the value is vertical, zero-point energy. A member may never have been made. Each ion has the lowest form that any start reached. Other isomers weren't searched for, and may lie lower. The check that follows covers only the members that are marked as within it. On 16 measured thresholds of dissociative ionisation (of halomethanes, three hydrides and three carbonyls), ωB97M-V is off by a mean of 0.25 eV (2.1%), which passes the limit of 3% that was set beforehand, as do its trends."], "members": [{"member": "e⁻ + SnMe(NMe2)3 → SnMe(NMe2)2⁺ + NMe2 + 2 e⁻ (X = Me)", "ωB97M-V": 8.61, "PBE0-D3(BJ)": 8.42, "r²SCAN-D4": 8.3, "B2GP-PLYP-D3(BJ)": 8.53}, {"member": "e⁻ + Sn(iPr)(NMe2)3 → Sn(iPr)(NMe2)2⁺ + NMe2 + 2 e⁻ (X = iPr, isopropyl)", "ωB97M-V": 8.51, "PBE0-D3(BJ)": 8.29, "r²SCAN-D4": 8.16, "B2GP-PLYP-D3(BJ)": 8.41}, {"member": "e⁻ + Sn(tBu)(NMe2)3 → Sn(tBu)(NMe2)2⁺ + NMe2 + 2 e⁻ (X = tBu, tert-butyl)", "ωB97M-V": 8.44, "PBE0-D3(BJ)": 8.22, "r²SCAN-D4": 8.08, "B2GP-PLYP-D3(BJ)": 8.34}, {"member": "e⁻ + Sn(NMe2)4 → Sn(NMe2)3⁺ + NMe2 + 2 e⁻ (X = NMe2, dimethylamido)", "ωB97M-V": 8.7, "PBE0-D3(BJ)": 8.5, "r²SCAN-D4": 8.39, "B2GP-PLYP-D3(BJ)": 8.62}], "agreement": {"margin": 0.05, "all methods": {"on_each_member's_sign": {"agree": 4, "disagree": 0}, "on_each_pair's_order": {"agree": 6, "disagree": 0}}, "PBE0-D3(BJ) against ωB97M-V": {"on_each_member's_sign": {"agree": 4, "disagree": 0}, "on_each_pair's_order": {"agree": 6, "disagree": 0}, "mean_difference": -0.207, "mean_absolute_difference_as_percent_of_the_mean_size": 2.4, "mean_absolute_difference_in_changes_between_members_as_percent_of_their_mean_size": 12.5}, "r²SCAN-D4 against ωB97M-V": {"on_each_member's_sign": {"agree": 4, "disagree": 0}, "on_each_pair's_order": {"agree": 6, "disagree": 0}, "mean_difference": -0.332, "mean_absolute_difference_as_percent_of_the_mean_size": 3.9, "mean_absolute_difference_in_changes_between_members_as_percent_of_their_mean_size": 21.6}, "B2GP-PLYP-D3(BJ) against ωB97M-V": {"on_each_member's_sign": {"agree": 4, "disagree": 0}, "on_each_pair's_order": {"agree": 6, "disagree": 0}, "mean_difference": -0.09, "mean_absolute_difference_as_percent_of_the_mean_size": 1.1, "mean_absolute_difference_in_changes_between_members_as_percent_of_their_mean_size": 9.1}}}, {"quantity": "the threshold at 0 K of dissociative attachment, with the electron on what remains, in eV", "methods_and_checks": ["A threshold is the least energy that an electron has to bring for the parts at rest, with no barrier or resonance calculated, and a negative one means that the step gives out energy. Single points in PySCF, in a triple-zeta basis with diffuse functions (quadruple zeta for CCSD(T)), on ωB97X-D3(BJ) structures, with a shared spin–orbit shift and, unless the value is vertical, zero-point energy. A member may never have been made. Each ion has the lowest form that any start reached. Other isomers weren't searched for, and may lie lower. Thresholds of attachment aren't checked against measurements."], "members": [{"member": "e⁻ + SnMe(NMe2)3 → SnMe(NMe2)2⁻ + NMe2 (X = Me)", "ωB97M-V": 0.55, "PBE0-D3(BJ)": 0.5, "r²SCAN-D4": 0.28, "B2GP-PLYP-D3(BJ)": 0.61}, {"member": "e⁻ + Sn(iPr)(NMe2)3 → Sn(iPr)(NMe2)2⁻ + NMe2 (X = iPr, isopropyl)", "ωB97M-V": 0.51, "PBE0-D3(BJ)": 0.45, "r²SCAN-D4": 0.21, "B2GP-PLYP-D3(BJ)": 0.57}, {"member": "e⁻ + Sn(tBu)(NMe2)3 → Sn(tBu)(NMe2)2⁻ + NMe2 (X = tBu, tert-butyl)", "ωB97M-V": 0.44, "PBE0-D3(BJ)": 0.4, "r²SCAN-D4": 0.14, "B2GP-PLYP-D3(BJ)": 0.51}, {"member": "e⁻ + Sn(NMe2)4 → Sn(NMe2)3⁻ + NMe2 (X = NMe2, dimethylamido)", "ωB97M-V": 0.12, "PBE0-D3(BJ)": 0.05, "r²SCAN-D4": -0.19, "B2GP-PLYP-D3(BJ)": 0.18}], "agreement": {"margin": 0.05, "all methods": {"on_each_member's_sign": {"agree": 3, "disagree": 1}, "on_each_pair's_order": {"agree": 4, "disagree": 0, "too_close_to_tell": 2}}, "PBE0-D3(BJ) against ωB97M-V": {"on_each_member's_sign": {"agree": 3, "disagree": 0, "too_close_to_tell": 1}, "on_each_pair's_order": {"agree": 4, "disagree": 0, "too_close_to_tell": 2}, "mean_difference": -0.055, "mean_absolute_difference_as_percent_of_the_mean_size": 13.6, "mean_absolute_difference_in_changes_between_members_as_percent_of_their_mean_size": 7.4}, "r²SCAN-D4 against ωB97M-V": {"on_each_member's_sign": {"agree": 3, "disagree": 1}, "on_each_pair's_order": {"agree": 5, "disagree": 0, "too_close_to_tell": 1}, "mean_difference": -0.295, "mean_absolute_difference_as_percent_of_the_mean_size": 72.8, "mean_absolute_difference_in_changes_between_members_as_percent_of_their_mean_size": 8.8}, "B2GP-PLYP-D3(BJ) against ωB97M-V": {"on_each_member's_sign": {"agree": 4, "disagree": 0}, "on_each_pair's_order": {"agree": 5, "disagree": 0, "too_close_to_tell": 1}, "mean_difference": 0.0625, "mean_absolute_difference_as_percent_of_the_mean_size": 15.4, "mean_absolute_difference_in_changes_between_members_as_percent_of_their_mean_size": 2.2}}}]}